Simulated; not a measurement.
{"formula": "KCu2TcCl8", "space_group": "P-1", "property": "magnetic ground state among collinear orders", "method": {"name": "r²SCAN+rVV10", "program": "dft", "known_error": "On insulators without a U in our tests, it told rightly whether a magnet has a net moment or is an antiferromagnet in 124 of 135, missed measured ordered moments by 0.4 μB on average, and gave an order to 9 of 22 that really have none. Its competing phases and elements may have used any of our builds. Put on one zero, their energies agreed within 0.13 meV per atom in nine of ten, but about one magnetic run in fifty ended in another state."}, "notes": ["The moments are spins alone, and a site's is that within a sphere whose radius is about 0.4 of its atom's shortest bond. That holds only a third to three quarters of a 4d or 5d ion's spin.", "A label such as Cl2 counts that element's sites, in the structure's order.", "r²SCAN binds monovalent Cu in halides too weakly against divalent Cu and the metal, by 0.3 to 0.5 eV for each Cu atom in our tests against measurement. So it makes the real CuCl, CuBr and CuI unstable, and halides with less Cu too stable.", "Without a U, the gap in r²SCAN+rVV10 of a compound with moments on an open d shell can be several times too narrow."], "caution": "Some of these results are doubtful; see the notes after them.", "values": {"magnetic_order": "antiferromagnetic", "kind_of_order_is_decided_in_this_method": true, "net_moment_μB_per_formula_unit": 0.0, "site_moments_μB": {"Cu": [0.34, -0.34], "Tc": [1.97, -1.97], "Cl2": [0.08, -0.08], "Cl4": [0.08, -0.08]}, "list_of_orders": [{"order": "the ground state's order (spins opposed in none of the Cu–Cu pairs at 3.03 Å, all of the Cu–Tc pairs at 3.68 Å, none at 4.17 Å and all of the Cu–Cu pairs at 6.41 Å)", "energy_meV_per_magnetic_atom": -10.5}, {"order": "spins opposed in none of the Cu–Cu pairs at 3.03 Å, all of the Cu–Tc pairs at 3.68 Å, all at 4.17 Å and all of the Cu–Cu pairs at 6.41 Å", "energy_meV_per_magnetic_atom": -8.1}, {"order": "spins opposed in none of the Cu–Cu pairs at 3.03 Å, all of the Cu–Tc pairs at 3.68 Å, none at 4.17 Å and none of the Cu–Cu pairs at 6.41 Å", "energy_meV_per_magnetic_atom": -7.4}, {"order": "Cu opposed to Tc (spins opposed in none of the Cu–Cu pairs at 3.03 Å, all of the Cu–Tc pairs at 3.68 Å, all at 4.17 Å and none of the Cu–Cu pairs at 6.41 Å)", "energy_meV_per_magnetic_atom": -5.0}, {"order": "parallel spins", "energy_meV_per_magnetic_atom": 0}, {"order": "spins opposed in all of the Cu–Cu pairs at 3.03 Å, all of the Cu–Tc pairs at 3.68 Å, none at 4.17 Å and none of the Cu–Cu pairs at 6.41 Å", "energy_meV_per_magnetic_atom": 28}]}, "structure": {"cell": {"a": 5.98, "b": 6.45, "c": 8.125, "alpha": 72.09, "beta": 81.18, "gamma": 83.93}, "sites": [["K", "1a", 0, 0, 0], ["Cu", "2i", 0.4879, 0.5163, 0.8116], ["Tc", "1g", 0, 0.5, 0.5], ["Cl", "2i", 0.0901, 0.5114, 0.7739], ["Cl", "2i", 0.1619, 0.8323, 0.3618], ["Cl", "2i", 0.352, 0.3036, 0.4558], ["Cl", "2i", 0.5005, 0.7714, 0.9539]], "relaxed_in": "r²SCAN+rVV10", "starting_structure": "a calculated one from the Alexandria database"}, "ground_state": {"method": "r²SCAN+rVV10", "program": "dft", "energy_above_hull_meV_per_atom": 37}, "notes_on_the_results": {"notes": ["By their coarse meshes of k-points, the list's energies can be several meV off.", "Spins are parallel out to 3.03 Å, and opposed in all of the Cu–Tc pairs at 3.68 Å and in none at 4.17 Å.", "This is the lowest state found from 18 collinear starts. The list's distances and energies, per Cu or Tc atom, are from rougher runs with fewer k-points, on the structure relaxed from parallel spins. With the full k-points, and relaxed only where that promised a gain, this state lies 10.5 meV per Cu or Tc atom below parallel spins. Relaxing this order promised next to no gain, so its structure is the one to which the parallel start relaxed. The list leaves out further states, from −5.9 up. In the list, the states at 0 and +28 are metals."]}}